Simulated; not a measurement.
{"formula": "Ba2TmSbO6", "space_group": "Fm-3m", "property": "relaxed structure and formation energy", "method": {"name": "r²SCAN", "program": "our DFT code", "known_error": "On compounds of trivalent lanthanides with 4f in the core in our tests, it missed measured volumes by 1.5% and five formation enthalpies by 0.1 eV per atom on average. Its competing phases and elements may have used any of our builds. Put on one zero, their energies agreed within 0.13 meV per atom in nine of ten, but about one magnetic run in fifty ended in another state."}, "notes": ["A learned potential took the relaxation's first steps, and DFT finished it. No distortion of lower symmetry was looked for, except any that an order of spins or orbitals brings, so the crystal may be unstable against one.", "The values with spin–orbit coupling rest on a further run, with no atom moved. All the others leave it out.", "The hull is built from a list of measured and predicted phases of these elements, in the same method. Most of those were relaxed by a learned potential and then loosely by DFT, which in a few left the potential's cell as it was.", "Our list of phases has no other structure of this formula, so none was compared.", "Tm is calculated as trivalent, with its 4f electrons held in the core, so their moment and levels are left out. Its PAW file is pslibrary's, regenerated with an added f projector that was set by agreement with VASP.", "Holding 4f in the core leaves false steps in formation energy from one lanthanide to the next. In our tests against measurement, and relative to La₂O₃, the sesquioxides in plain r²SCAN are bound too weakly by 0.4 eV for each Pr, 0.25 for Nd and 0.1 for Sm, and too strongly by up to 0.1 for Tb to Er and 0.2 for Tm. Gd's and Lu's, with 4f in the valence, are 0.15 and 0.2 too weak on that scale. The steps are smaller in alloys. The energy above the hull mostly cancels these steps. A frozen 4f shell overstates the lanthanides' contraction. In our r²SCAN tests against measured cells, insulators' volumes were typically 2% too large with Pr or Nd and 1 to 2% too small with Dy to Tm, against 0.5% too large with Y, La or Lu. Tm's empty 4f level may really lie below the conduction band, and narrow the gap.", "The gap in r²SCAN is usually too narrow, unless a real 4f level lies inside it.", "Its values with spin–orbit coupling are our DFT code's without it, plus the changes that VASP finds in r²SCAN, since our DFT code can't add it with our PAW files that hold 4f electrons in the core."], "structure": {"cell": {"a": 8.371}, "sites": [["Ba", "8c", 0.25, 0.25, 0.25], ["Tm", "4a", 0, 0, 0], ["Sb", "4b", 0.5, 0.5, 0.5], ["O", "24e", 0.2619, 0, 0]], "relaxed_in": "r²SCAN", "before_relaxation": {"source": "a calculated one from the Open Quantum Materials Database", "space_group": "Fm-3m", "cell": {"a": 8.398}, "sites": [["Ba", "8c", 0.25, 0.25, 0.25], ["Tm", "4a", 0, 0, 0], ["Sb", "4b", 0.5, 0.5, 0.5], ["O", "24e", 0.2614, 0, 0]]}}, "values": {"formation_energy_eV_per_atom": -2.998, "energy_above_hull_meV_per_atom": 0, "band_gap_eV": 4.55, "gap_is_direct": true, "least_direct_gap_eV": 4.55, "density_g_per_cm3": 7.49, "volume_Å3_per_atom": 14.66, "magnetic_order_without_4f_moments": "none", "formation_energy_with_spin_orbit_eV_per_atom": -2.99, "band_gap_with_spin_orbit_eV": 4.54, "least_direct_gap_with_spin_orbit_eV": 4.54, "dimensions_of_bonding": 3, "is_polar": false, "nearest_neighbours_Å": {"Sb–O": 1.99, "Tm–O": 2.19, "Ba–O": 2.96}, "neighbours": {"Ba": "12 O at 2.96 Å [BaO₁₂ cuboctahedron]", "Tm": "6 O at 2.19 Å [TmO₆ octahedron]", "Sb": "6 O at 1.99 Å [SbO₆ octahedron]", "O": "1 Sb at 1.99 Å, 1 Tm at 2.19 Å and 4 Ba at 2.96 Å"}, "shortest_distances_of_other_pairs_Å": {"Ba–Tm": 3.62, "Ba–Sb": 3.62}, "lowest_mixture_of_other_formulas": [{"formula": "Ba4TmSbO8", "space_group": "Cmmm", "share_of_atoms": 0.636, "formation_energy_eV_per_atom": -2.944, "structure_is_by_analogy": true}, {"formula": "Tm3SbO7", "space_group": "P-1", "share_of_atoms": 0.2, "formation_energy_eV_per_atom": -3.322, "structure_is_by_analogy": true}, {"formula": "BaSb2O6", "space_group": "P-31m", "share_of_atoms": 0.164, "formation_energy_eV_per_atom": -2.075, "structure_is_from": "the Materials Project"}], "energy_above_that_mixture_meV_per_atom": -120}, "notes_on_the_results": {"notes": ["Through its 12 O, Ba shares faces with 6 Ba, 4 Tm and 4 Sb, and corners with 12 Ba. Through its 6 O, Tm shares faces with 8 Ba, and corners with 6 Sb. Through its 6 O, Sb shares faces with 8 Ba, and corners with 6 Tm.", "The formation energy is relative to bcc Ba, hcp Tm (taken without spin, though weak 5d moments would lower that metal by about 25 meV per atom in r²SCAN with 4f frozen), rhombohedral Sb and O₂ molecules.", "The relaxed crystal is itself among the listed phases, one built by analogy with a form of Ba₂NdSbO₆.", "No moments survive from a start with parallel spins.", "The band gap is direct, at Γ.", "In VASP's r²SCAN, the gap with spin–orbit coupling is 4.52 eV, against 4.52 eV without it."]}, "run_times": {"relaxation_and_ground_state": ["The learned potential PET-OMat, first guess at the structure, which DFT may not use (10 atoms): 11 s on 4 vCPUs (AMD EPYC).", "Our DFT code, r²SCAN single point, 2 runs (10 atoms): 9 s (7×7×7 k-mesh) and 13 s (4×4×4 k-mesh, spin-polarised) on 4 vCPUs (Intel Xeon).", "Our DFT code, r²SCAN relaxation (10 atoms, 4×4×4 k-mesh, 5 steps): 12 s on 4 vCPUs (Intel Xeon).", "Our DFT code, r²SCAN single point with band energies, 2 runs (10 atoms, 4×4×4 k-mesh): 8 s (bands at 2 k-points) and 11 s (bands at 32 k-points) on 4 vCPUs (Intel Xeon)."]}}